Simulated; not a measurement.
{"formula": "KCdSb", "space_group": "P4/nmm", "property": "point defect", "of": {"defect": "interstitial H"}, "method": {"name": "r²SCAN+rVV10 supercell at one k-point, searched from several starting structures in PBEsol, corrected for its size, and set against HSE06's band edges", "program": "VASP 6.6.1, with our DFT code for the band edges and the permittivity, and pydefect 0.10.1 for the correction", "known_error": "Hydrogen's levels were 0.07 eV from measured ones on average in eight semiconductors; formation energies were 0.5 eV off for Schottky and Frenkel pairs, nearly all in halides, and a like calculation of neutral oxygen vacancies was 0.8 eV off; those tests had no host whose gap r²SCAN closes."}, "notes": ["H₂ is taken as no richer than at 1000 K and 1 bar, and all else is at 0 K.", "The remaining notes are on the crystal's structure and ground state.", "A real form can lie above another if it is made at high pressure or temperature. DFT can also misrank two forms, as r²SCAN puts rutile above anatase, and hcp Co above bcc."], "caution": "Some of these results are doubtful; see the notes after them.", "structure": {"origin_choice": 2, "cell": {"a": 4.786, "c": 8.218}, "sites": [["K", "2c", 0.25, 0.25, 0.3431], ["Cd", "2a", 0.75, 0.25, 0], ["Sb", "2c", 0.25, 0.25, 0.7877]], "relaxed_in": "r²SCAN+rVV10", "starting_structure": "a calculated one from the Materials Project"}, "values": {"host_band_gap_eV": 0.37, "stable_charges": [1, 0], "transition_levels": [{"charges": "+1/0", "above_valence_band_eV": 0.36, "below_conduction_band_eV": 0.01, "kind": "shallow donor"}], "formation_energy_with_fermi_level_at_valence_band_top_eV": {"+1": 1.4, "0": 1.76, "-1": 2.21}, "formation_energy_with_fermi_level_in_mid_gap_eV": 1.59, "growth_for_these_energies": {"favours_the_defect": "most", "chemical_potentials_from_elements_at_0_K_eV": {"H": -0.71}, "in_equilibrium_with": ["H₂ gas at 1000 K and 1 bar"]}}, "ground_state": {"method": "r²SCAN+rVV10", "program": "our DFT code", "energy_above_hull_meV_per_atom": 6, "magnetic_order": "none"}, "notes_on_the_results": {"notes": ["Charges from +1 to −1 were calculated, in a supercell of 48 atoms whose images lie 12.6 Å apart. There, at one mean-value k-point, away from Γ, VASP relaxed ten defect structures with PBEsol, and then, with r²SCAN+rVV10, the best at each charge that the defect held. A relaxation stops, often at its first step in the second functional, once it is predicted to gain under 4 meV more in the first or 8 meV in the second, and that gain is counted. One that runs out of steps may have up to 50 meV left. The size correction (after Kumagai and Oba) uses a static permittivity of 9.7 to 19.0 by axis, from our DFT code's perturbation theory with r²SCAN. That functional gives this crystal a direct gap of only 0.08 eV, so the permittivity is a rough one, from a coarse k-mesh that avoids the points of high symmetry.", "Aligned by the mean electrostatic potential, HSE06's valence-band top lies 0.12 eV below r²SCAN+rVV10's, and its conduction-band bottom 0.22 eV above r²SCAN+rVV10's, whose gap is 0.04 eV with the supercell's settings. Since its bands meet or nearly do, r²SCAN+rVV10's edges needn't be the same states as HSE06's, so whatever rests on them is rough. Spin–orbit coupling is left out, and may narrow that gap by up to a few tenths of an eV. Unless it is said below, a deep level stays put while those edges move, so its depth changes by that edge's shift.", "The level (+1/0) is shallow: no deeper state of its electron was found by a search that began in PBEsol, and a hydrogen-like model with a calculated band mass of 0.19 free-electron masses binds it by roughly 0.011 eV. No negative state was found to be stable in the gap (though the crossing (+1/−1) lies only 0.03 eV inside the conduction band).", "At a charge of +1, it has 1 Sb at 1.80 Å.", "At a charge of −1 it or the atoms near it can rearrange, but the best such structure that was found misses being stable by 0.07 eV where it comes nearest: it has 4 K at 2.55 Å.", "Only its likeliest places were calculated, so a lower one may have been missed. With so narrow a gap in r²SCAN the bands are far from parabolic, so the band mass is rough, and so is a shallow level's depth. Only the nearest neighbours are listed, so longer bonds may be left out.", "The remaining notes are on the crystal's structure and ground state.", "The crystal lies 6 meV per atom above another structure of this formula, one built by analogy with a form of NaCdSb, in space group Pnma.", "In r²SCAN+rVV10, a gap as narrow as this crystal's is often half the real one, or less."]}, "run_times": {"this_property": ["Our DFT code, r²SCAN single point, 2 runs (6 atoms): 9 s (75 k-points) and 17 s (486 k-points) on 4 vCPUs.", "Our DFT code, r²SCAN single point with band energies, 4 runs (6 atoms, 256 k-points): from 11 s (bands at 4 k-points) to 20 s (bands at 126 k-points) on 4 vCPUs (AMD EPYC), summing to 58 s.", "Our DFT code, HSE06 single point with band energies, 6 runs (6 atoms, 72 k-points): from 50 s (bands at 3 k-points) to 77 s (bands at 6 k-points) on 16 vCPUs (AMD EPYC), summing to 6.1 min.", "Our DFT code, r²SCAN single point with band energies (6 atoms, 108 k-points, bands at 4 k-points): 6 s on 4 vCPUs (AMD EPYC).", "Our DFT code, r²SCAN DFPT permittivity and Born charges with their ground state (6 atoms, 75 k-points): 4.0 min on 4 vCPUs (AMD EPYC).", "Our DFT code, r²SCAN DFPT Γ-point phonons with their ground state (6 atoms, 75 k-points): 8.1 min on 4 vCPUs (AMD EPYC).", "pydefect, finite-size charge corrections, 10 runs: 1 to 2 s each on 4 vCPUs, summing to 19 s.", "Its runs, timed or not, include those on the perfect crystal, and any on an element, but not those behind its hull of competing phases."]}}